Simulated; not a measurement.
{"formula": "Cu3Ag", "space_group": "Pm-3m", "property": "dilute substitutional solute", "of": {"solute": "Sn"}, "method": {"name": "r²SCAN supercell, relaxed in a fixed cell and corrected for its strain", "program": "dft", "known_error": "In pure non-magnetic metals, plain r²SCAN missed 22 measured heats of solution by 0.13 eV on average and up to 0.5, 32 changes of volume by 0.6 Å³ and up to 3.8, with transition metals' the worst, and 18 bindings with a vacancy by 0.07 eV and up to 0.2, and all three heats at saturation were 0.3 to 0.7 eV too high; no compound was checked."}, "notes": ["One atom of Sn took the place of one of Ag or Cu in a supercell of 64 atoms that repeats every 10.5 Å, and the atoms were relaxed in the fixed cell. Each of two unlike sites was calculated.", "No site between the atoms was calculated. Each relaxation kept its starting symmetry, so a lower form with less would have been missed. Zero-point motion and the entropy of vibrations are left out."], "caution": "The crystal's structure or ground state is in some doubt; see the notes after the results.", "values": {"replaces": "Ag", "heat_of_solution_from_its_element_eV": -0.04, "chemical_potential_of_the_replaced_atom_for_that_heat_from_its_element_eV": 0.0, "heat_of_solution_at_saturation_eV": -0.04, "change_of_volume_Å3_per_solute_atom": 4.3}, "structure": {"cell": {"a": 3.727}, "sites": [["Cu", "3c", 0, 0.5, 0.5], ["Ag", "1a", 0, 0, 0]], "relaxed_in": "r²SCAN", "starting_structure": "an ordered model of a disordered alloy, made by putting other elements into a structure from the Materials Project or the Crystallography Open Database and relaxing it with the learned potential PET-OMat"}, "ground_state": {"method": "r²SCAN", "program": "dft", "energy_above_hull_meV_per_atom": 101, "magnetic_order": "none"}, "notes_on_the_results": {"notes": ["Its heat of solution on Ag is −0.04 eV, counted from grey Sn (space group Fd-3m), so dissolving it gives off heat. That is for the growth of the host that favours the solute most, with a chemical potential, counted from the element at 0 K, of 0.00 eV for Ag, in equilibrium with elemental Cu. It would be 0.42 eV on Cu, in the growth that favours each. None of the compounds of Sn that were calculated would form first in that growth, so the heat at saturation is the same. With little or no cost even then, it may dissolve far beyond the dilute limit, or form a compound that isn't listed. The host lies 101 meV per atom above its competing phases, which set the chemical potentials. Its own atoms' are on average that much higher, and one element's may be several times that, which would shift the heats. r²SCAN puts grey tin about 0.1 eV too low beside the metal, which raises a heat that is counted from it.", "Relaxing moves the nearest atoms: 12 Cu by 0.02 Å outwards on average. By the cell's stress and the host's bulk modulus, each atom of Sn would swell the crystal by 4.3 Å³, or 33% of a mean atom's volume. No moment was put on the solute.", "The remaining notes are on the crystal's structure and ground state.", "Another structure of this formula, one from OQMD in space group P4/nmm, lies 43 meV per atom below the crystal."]}, "run_times": {"this_property": ["Choice of a supercell: 3 s on 16 vCPUs (AMD EPYC).", "r²SCAN single point, 3 runs (4 atoms, 3,456 k-points): 8 to 23 s each on 4 vCPUs (AMD EPYC), summing to 40 s.", "r²SCAN single point, 4 runs (64 atoms): from 33 s (3×3×3 k-mesh, spin-polarised) to 95 s (6×6×6 k-mesh) on 16 vCPUs (AMD EPYC), summing to 3.8 min.", "r²SCAN relaxation in a fixed cell, 4 runs (64 atoms, 3×3×3 k-mesh): from 15 s to 52 s (both of those: 4 steps) on 16 vCPUs, summing to 2.3 min.", "Together these used 1.7 vCPU-hours.", "Its runs, timed or not, include those on the perfect crystal, but not any shared ones behind its elements' energies and its competing phases."]}}